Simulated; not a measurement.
{"formula": "V5MoRu4", "space_group": "P4/mmm", "property": "relaxed structure and formation energy", "method": {"name": "r²SCAN", "program": "dft", "known_error": "On magnetic metals in our tests, it missed measured formation enthalpies by 0.08 eV per atom and volumes by 2% on average. Its competing phases and elements may have used any of our builds. Put on one zero, their energies agreed within 0.13 meV per atom in nine of ten, but about one magnetic run in fifty ended in another state."}, "notes": ["A learned potential took the relaxation's first steps, and DFT finished it. No distortion of lower symmetry was looked for, except any that an order of spins or orbitals brings, so the crystal may be unstable against one.", "The hull is built from a list of measured and predicted phases of these elements, in the same method. Most of those were relaxed by a learned potential and then loosely by DFT, which in a few left the potential's cell as it was.", "In our tests the cohesive energies of 22 transition metals missed by 0.4 eV per atom on average, and a compound carries its elements' errors in proportion.", "The states at the Fermi level are averaged over about 0.1 eV.", "A label such as V1 counts that element's sites, in the structure's order.", "The formation energy is relative to bcc V, bcc Mo and hcp Ru.", "Our list of phases has no other structure of this formula, so none was compared.", "r²SCAN can give a metal moments that are too large, or that the real one lacks, and can choose the wrong order."], "values": {"formation_energy_eV_per_atom": -0.299, "energy_above_hull_meV_per_atom": 22, "cohesive_energy_eV_per_atom": 5.72, "band_gap_eV": 0.0, "states_at_fermi_level_per_eV_per_atom": 0.89, "unenhanced_sommerfeld_coefficient_mJ_per_K2_per_mol_of_atoms": 2.1, "density_g_per_cm3": 9.23, "volume_Å3_per_atom": 13.58, "magnetic_order": "ferromagnetic", "kind_of_order_is_decided_in_this_method": true, "net_moment_μB_per_formula_unit": 2.36, "dimensions_of_bonding": 3, "is_polar": false, "nearest_neighbours_Å": {"V–Ru": 2.59, "V–Mo": 2.6}, "neighbours": {"V1": "8 Ru at 2.59 Å and 6 V at 3.00 Å", "V2": "8 Ru (4 at 2.59 and 4 at 2.61 Å) and 6 V (5 at 3.00 and 1 at 3.03 Å)", "V3": "4 Mo at 2.60 Å, 4 Ru at 2.62 Å and 6 V (5 at 3.00 and 1 at 3.03 Å)", "Mo": "8 V at 2.60 Å, 4 Mo at 3.00 Å and 2 Ru at 3.04 Å", "Ru1": "8 V (4 at 2.59 and 4 at 2.61 Å) and 6 Ru (1 at 2.97 and 5 at 3.00 Å)", "Ru2": "8 V (4 at 2.59 and 4 at 2.62 Å), 5 Ru at 3.00 Å and 1 Mo at 3.04 Å"}, "lowest_mixture_of_other_formulas": [{"formula": "V2MoRu", "space_group": "Fm-3m", "share_of_atoms": 0.4, "formation_energy_eV_per_atom": -0.309, "structure_is_from": "the Materials Project"}, {"formula": "V5Ru3", "space_group": "Cmmm", "share_of_atoms": 0.3, "formation_energy_eV_per_atom": -0.367, "structure_is_from": "Alexandria"}, {"formula": "V3Ru5", "space_group": "Pbam", "share_of_atoms": 0.3, "formation_energy_eV_per_atom": -0.29, "structure_is_by_analogy": true}], "energy_above_that_mixture_meV_per_atom": 22}, "structure": {"cell": {"a": 3.005, "c": 15.045}, "sites": [["V", "1a", 0, 0, 0], ["V", "2g", 0, 0, 0.1992], ["V", "2g", 0, 0, 0.4004], ["Mo", "1d", 0.5, 0.5, 0.5], ["Ru", "2h", 0.5, 0.5, 0.0986], ["Ru", "2h", 0.5, 0.5, 0.298]], "relaxed_in": "r²SCAN", "before_relaxation": {"source": "a calculated one from the Alexandria database", "space_group": "P4/mmm", "cell": {"a": 3.019, "c": 15.16}, "sites": [["V", "1a", 0, 0, 0], ["V", "2g", 0, 0, 0.2001], ["V", "2g", 0, 0, 0.4017], ["Mo", "1d", 0.5, 0.5, 0.5], ["Ru", "2h", 0.5, 0.5, 0.098], ["Ru", "2h", 0.5, 0.5, 0.297]]}}, "run_times": {"relaxation_and_ground_state": ["The learned potential PET-OMat, first guess at the structure, which DFT may not use (10 atoms): 11 s on 4 vCPUs (AMD EPYC).", "r²SCAN single point, 11 runs (10 atoms): from 11 s (64 k-points, spin-polarised) to 72 s (324 k-points, spin-polarised, light settings) on 4 vCPUs (AMD EPYC), summing to 5.1 min.", "r²SCAN single point, 16 runs (spin-polarised): from 12 s (20 atoms, 162 k-points, light settings) to 58 s (20 atoms, 320 k-points) on 16 vCPUs (AMD EPYC), summing to 7.6 min.", "r²SCAN relaxation, 5 runs (spin-polarised): from 16 s (10 atoms, 288 k-points, 5 steps) to 81 s (20 atoms, 320 k-points, 4 steps) on 16 vCPUs (AMD EPYC), summing to 4.4 min.", "r²SCAN single point, 8 runs (20 atoms, spin-polarised, light settings): from 31 s to 21 min (both of those: 200 k-points) on 16 vCPUs (AMD EPYC), summing to 27 min.", "r²SCAN single point with band energies (10 atoms, 676 k-points, bands at 169 k-points, spin-polarised): 23 s on 16 vCPUs (AMD EPYC).", "Together these used 11 vCPU-hours."]}}